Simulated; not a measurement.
{"formula": "TlBa5I5", "space_group": "C2/m", "property": "orbital make-up of the electronic states", "method": {"name": "r²SCAN+rVV10, with Löwdin's projections of the states", "program": "our DFT code", "known_error": "In our tests on 61 crystals, our DFT code and VASP agreed within 0.05 eV on a centre and 1 point on a share nine times in ten, but another choice of orbitals often changes a share by 10 to 60% of itself, and typically moves a centre by 0.1 eV, or by 0.3 for an early metal's d and 0.7 for a metal's p."}, "notes": ["Our DFT code projects the states on free atoms' orbitals, made orthogonal by Löwdin's method, and our own script averages over energy, so counts and shares are approximate.", "A shell's centre is the mean energy of the middle 80% of its filled states, over all its element's atoms, and its marks are the means around their 10% and 90% points. Its count includes its share of the bonds, so a formally empty shell has one too.", "Energies are from the Fermi level, and states are counted down to −17 eV. A shell may have gaps between its marks, so its centre is a mean and needn't be a level. Weight in a distant band can pull a mark far out, and the centre too.", "Densities of states are of both spins, and are converged to about 5%, except beside narrow peaks and in dips. Those at the Fermi level are averaged over about 0.1 eV, so beside a steep edge they take in its tail.", "The rest of the states lies in shells that aren't named, such as most elements' outer s, or in no orbital, as between the atoms. Most metals' empty p shells aren't projected on, so their neighbours' counts and shares take in part of that weight.", "The empty d shell of Ba is projected on for the shares, and not for the counts.", "The d shell of Ba is wide enough to take in part of the neighbours' states, so its weight at the Fermi level can be too high.", "These states are calculated without spin–orbit coupling, which would split Ba 5p, I 5p and Tl 6p."], "values": {"filled_shells": {"Tl 6s": {"electrons_per_atom": 1.7, "centre_eV": -5.89, "lower_mark_eV": -6.2, "upper_mark_eV": -5.2}, "Tl 6p": {"electrons_per_atom": 4.1, "centre_eV": -0.37, "lower_mark_eV": -2.5, "upper_mark_eV": -0.2}, "Ba 5p": {"electrons_per_atom": 6.0, "centre_eV": -14.84, "lower_mark_eV": -15.5, "upper_mark_eV": -14.3}, "I 5p": {"electrons_per_atom": 5.7, "centre_eV": -4.91, "lower_mark_eV": -5.4, "upper_mark_eV": -4.4}}, "states_at_the_fermi_level_per_eV_per_atom": 0.21, "mean_states_per_eV_per_atom_in_ranges_from_the_fermi_level": {"−1.5 to 0 eV": 0.36, "−0.3 to 0 eV": 0.69, "0 to 0.3 eV": 0.18, "0 to 1.5 eV": 0.56}, "shares_at_the_fermi_level_percent": {"Ba 5d": 54, "Tl 6p": 33, "I 5p": 3, "the rest": 9}, "states_at_the_fermi_level_per_eV_per_atom_of_its_element": {"Tl 6s": 0.002, "Tl 6p": 0.76, "Ba 5d": 0.25, "I 5p": 0.013}}, "structure": {"cell": {"a": 15.796, "b": 6.996, "c": 10.047, "beta": 109.01}, "sites": [["Tl", "2a", 0, 0, 0], ["Ba", "2b", 0, 0.5, 0], ["Ba", "4i", 0.157, 0, 0.8417], ["Ba", "4i", 0.1553, 0, 0.3175], ["I", "2c", 0, 0, 0.5], ["I", "4i", 0.321, 0, 0.6594], ["I", "4i", 0.3341, 0, 0.1766]], "relaxed_in": "r²SCAN+rVV10", "starting_structure": "a calculated one from the Alexandria database"}, "ground_state": {"method": "r²SCAN+rVV10", "program": "our DFT code", "energy_above_hull_meV_per_atom": 23, "magnetic_order": "none"}, "notes_on_the_results": {"notes": ["Within 1.5 eV of the Fermi level the density of states, per eV and atom and averaged over about 0.1 eV, is highest (1.43) at −0.35 eV. It stays above half of that from −0.47 to −0.18 eV. Unaveraged, it is under 0.002, as in a gap or a very light band, from about −4.12 to −0.77 eV.", "The remaining notes are on the crystal's structure and ground state.", "Spin–orbit coupling takes the ground state's density of states at the Fermi level from 0.21 to 0.26 per eV per atom."]}, "run_times": {"this_property": ["Our DFT code, r²SCAN+rVV10 single point with density of states, 2 runs (11 atoms, 144 k-points, 847-point k-mesh for the density of states): 3.0 to 3.1 min each on 16 vCPUs (Intel Xeon).", "Of these, the runs added for the analysis of the shells (methods run: r²SCAN+rVV10) used 50 vCPU-minutes.", "Of these, the runs added for the analysis of the Fermi level (methods run: r²SCAN+rVV10) used 47 vCPU-minutes.", "A calculation may also rest on runs that weren't added for it."]}}